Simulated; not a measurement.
{"formula": "SrAgSb", "space_group": "P6_3/mmc", "property": "band gap", "method": {"name": "HSE06, without phonons or spin–orbit coupling, but for the values that name the coupling", "program": "dft", "known_error": "In our tests on 80 compounds of Cu or Ag, HSE06 missed the measured gap by 0.35 eV on average, and was usually too narrow."}, "notes": ["The change that spin–orbit coupling makes to the gap is from HSE06 made self-consistent with it."], "caution": "The crystal's structure or ground state is in some doubt; see the notes after the results.", "values": {"band_gap_eV": 0.44, "gap_type": "indirect", "valence_top_at": "Γ", "conduction_bottom_at": "M", "least_direct_gap_eV": 0.96, "least_direct_gap_at": "Γ", "band_gap_with_spin_orbit_eV": 0.25, "least_direct_gap_with_spin_orbit_eV": 0.78}, "structure": {"cell": {"a": 4.762, "c": 8.557}, "sites": [["Sr", "2a", 0, 0, 0], ["Ag", "2c", "1/3", "2/3", 0.25], ["Sb", "2d", "1/3", "2/3", 0.75]], "relaxed_in": "r²SCAN+rVV10", "starting_structure": "a calculated one from the Open Quantum Materials Database"}, "ground_state": {"method": "r²SCAN+rVV10", "program": "dft", "energy_above_hull_meV_per_atom": 0, "band_gap_eV": 0.2, "band_gap_with_spin_orbit_eV": 0.0, "magnetic_order": "none"}, "notes_on_the_results": {"notes": ["The remaining notes are on the crystal's structure and ground state.", "The crystal's relaxation began in space group Pnma with 12 atoms in the primitive cell, and ended within 0.03 Å of the higher symmetry of space group P6_3/mmc.", "Learned potentials relaxed some other structures of this formula and put them higher, and DFT didn't calculate them, so one may still be lower."]}, "run_times": {"this_property": ["HSE06 single point, 2 runs (6 atoms): 7 s (32 k-points) and 19 s (144 k-points) on 16 vCPUs (AMD EPYC).", "HSE06 single point with band energies (6 atoms, 144 k-points, bands at 3 k-points): 30 s on 16 vCPUs (AMD EPYC).", "HSE06+SOC single point (6 atoms, 32 k-points): 45 s on 16 vCPUs (AMD EPYC).", "Together these used 27 vCPU-minutes."]}}